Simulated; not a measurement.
{"formula": "CrFe3P4", "space_group": "Pm", "property": "Bader charges", "method": {"name": "r²SCAN, with Bader's analysis of the density", "program": "our DFT code", "known_error": "In our tests on over 100 crystals, our DFT code's and VASP's mean charges of an element differed by 0.01 e in the median, and by about 0.3 e at most, in perchlorates, where our DFT code's match a calculation with all the electrons."}, "notes": ["Sites are numbered by element in the order of the structure's list, and are given only where an element's atoms differ by 0.05 e or more.", "A Bader charge is not an oxidation state: in a salt it's usually smaller, and in an alloy it also counts how the atoms share the space.", "Our own script averages the atoms' charges, and gives any maximum of the density on a bond between two like atoms of a non-metal or metalloid to those atoms.", "Electrons between the atoms, as in an electride, count as an atom's unless the density has a maximum there.", "The remaining notes are on the crystal's structure and ground state.", "r²SCAN puts the magnetic metals Cr, Fe and Co too low in energy beside many of their compounds, so one that has been made can seem unstable, most of all where that element is among its competing phases.", "r²SCAN can give a metal moments that are too large, or that the real one lacks, and can choose the wrong order."], "structure": {"cell": {"a": 5.187, "b": 3.095, "c": 5.824, "beta": 89.72}, "sites": [["Cr", "1a", 0, 0, 0], ["Fe", "1a", 0.499, 0, 0.9095], ["Fe", "1b", 0.4934, 0.5, 0.5025], ["Fe", "1b", 0.9948, 0.5, 0.3962], ["P", "1a", 0.1879, 0, 0.631], ["P", "1a", 0.6868, 0, 0.2771], ["P", "1b", 0.3122, 0.5, 0.138], ["P", "1b", 0.8054, 0.5, 0.7632]], "relaxed_in": "r²SCAN", "starting_structure": "a calculated one from the Open Quantum Materials Database"}, "values": {"mean_charges_e": {"Cr": 0.91, "Fe": 0.43, "P": -0.55}, "charges_of_unlike_sites_e": {"P1": -0.52, "P2": -0.52, "P3": -0.57, "P4": -0.6}, "mean_basin_volumes_Å3": {"Cr": 9.0, "Fe": 9.5, "P": 14.0}}, "ground_state": {"method": "r²SCAN", "program": "our DFT code", "energy_above_hull_meV_per_atom": 41, "magnetic_order": "antiferromagnetic"}, "run_times": {"this_property": ["Our DFT code, r²SCAN single point with Bader charges (16 atoms, 512 k-points, spin-polarised): 94 s on 16 vCPUs (AMD EPYC)."]}}